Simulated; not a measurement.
{"formula": "CuAlS2", "space_group": "I-42d", "property": "piezoelectric response", "method": {"name": "r²SCAN, from the Berry phases and stresses of strained cells, the Born charges and the vibrations at Γ, at 0 K", "program": "dft", "known_error": "In our tests of r²SCAN on three crystals like wurtzite, d₃₃ was 2 to 20% from the measured one, and a soft crystal's coefficients, or those whose electrons' and atoms' parts largely cancel, can be much further off."}, "notes": ["The coefficients are the independent ones of one domain, in Voigt's notation, with x along a and y in the plane of a and b. e is for a held strain, and d for a free crystal.", "The remaining notes are on the crystal's structure and ground state.", "r²SCAN puts Cu's and Ag's filled d levels too high, so such a compound's gap is typically 0.6 to 1.1 eV too narrow, and can close."], "caution": "Some of these results are doubtful; see the notes after them.", "values": {"largest_longitudinal_e_C_per_m2": 0.15, "largest_longitudinal_d_pC_per_N": 1.4, "largest_shear_d_pC_per_N": 2.7, "size_of_hydrostatic_d_pC_per_N": 0.0, "largest_longitudinal_g_mV_m_per_N": 20.5, "largest_thickness_coupling_k2_percent": 0.2, "largest_shear_thickness_coupling_k2_percent": 0.5, "largest_clamped_film_e31f_C_per_m2": 0.14, "largest_harvesting_figure_GPa": 0.3, "e_C_per_m2": {"e14": 0.14, "e36": 0.11}, "d_pC_per_N": {"d14": 2.7, "d36": 2.2}, "elastic_constants_GPa": {"C11": 119, "C12": 70.3, "C13": 74.1, "C33": 124, "C44": 52.8, "C66": 52.1}}, "structure": {"cell": {"a": 5.294, "c": 10.478}, "sites": [["Cu", "4a", 0, 0, 0], ["Al", "4b", 0, 0, 0.5], ["S", "8d", 0.2568, 0.25, 0.125]], "relaxed_in": "r²SCAN", "starting_structure": "a measured one from the Crystallography Open Database"}, "ground_state": {"method": "r²SCAN", "program": "dft", "energy_above_hull_meV_per_atom": 0, "magnetic_order": "none"}, "notes_on_the_results": {"notes": ["The longitudinal e is largest in size along (x, y, z) = (0.58, 0.58, 0.58), at +0.15 C/m². Of that, −0.65 comes from the electrons with the atoms held, and +0.80 from the atoms' shifts.", "A plate's most nearly longitudinal thickness vibration has a coupling k² of up to 0.2%, with the plate's normal along (x, y, z) = (0.58, 0.58, 0.56). Along it, the static permittivity with the cell held is 7.9, and the stiffness against stretching is 159 GPa. A shear thickness vibration's k² is up to 0.5%, with the normal along the lattice's [110].", "In a film that its substrate holds in the plane, the transverse coefficient e₃₁,f, which is the charge on its faces for a stretch in the plane, is up to 0.14 C/m² in size, with the film's normal along a. The harvesting figure e₃₁,f²/ε is up to 0.3 GPa, with the normal along a, where the film's relative permittivity is 7.8.", "In size, the largest longitudinal d is 1.4 pC/N, along (x, y, z) = (0.58, 0.58, 0.58). The largest voltage coefficient g of a plate with electrodes on its faces, which is d over the free crystal's permittivity, both along its normal, is 20.5 mV m/N, along (x, y, z) = (0.58, 0.58, 0.57). The largest shear coefficient of any cut is 2.7 pC/N in size, with the field along a, and the shear in the plane normal to the field. The crystal isn't polar, so an equal pressure on all sides gives no polarisation.", "The electrons' and the atoms' parts largely cancel, so e and the figures that follow from it are rough."]}, "run_times": {"this_property": ["r²SCAN DFPT Γ-point phonons, permittivity and Born charges with their ground state (8 atoms, 5×5×5 k-mesh, 6×6×6 k-mesh for the field's response in a reduced basis): 66 s on 16 vCPUs (AMD EPYC).", "r²SCAN single point with Berry-phase polarisation, 5 runs (8 atoms, 5×5×5 k-mesh): 10 to 36 s each on 4 vCPUs, summing to 1.8 min.", "Together these used 25 vCPU-minutes."]}}